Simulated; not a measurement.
{"formula": "Mn3Pd7Cu2", "space_group": "Fmmm", "property": "relaxed structure and formation energy", "method": {"name": "r²SCAN", "program": "dft", "known_error": "On magnetic metals in our tests, it missed measured formation enthalpies by 0.08 eV per atom and volumes by 2% on average. Its competing phases and elements may have used any of our builds. Put on one zero, their energies agreed within 0.13 meV per atom in nine of ten, but about one magnetic run in fifty ended in another state."}, "notes": ["A learned potential took the relaxation's first steps, and DFT finished it. No distortion of lower symmetry was looked for, except any that an order of spins or orbitals brings, so the crystal may be unstable against one.", "The hull is built from a list of measured and predicted phases of these elements, in the same method. Most of those were relaxed by a learned potential and then loosely by DFT, which in a few left the potential's cell as it was.", "In our tests the cohesive energies of 22 transition metals missed by 0.4 eV per atom on average, and a compound carries its elements' errors in proportion.", "The states at the Fermi level are averaged over about 0.1 eV.", "A label such as Mn1 counts that element's sites, in the structure's order.", "The formation energy is relative to antiferromagnetic δ-Mn (lower in r²SCAN than its usual form), fcc Pd (ferromagnetic in r²SCAN, unlike the real metal; the moments lower that metal by about 10 meV per Pd atom) and fcc Cu.", "Our list of phases has no other structure of this formula, so none was compared.", "A non-collinear magnetic order, of which none was calculated, may be lower.", "r²SCAN can give a metal moments that are too large, or that the real one lacks, and can choose the wrong order."], "values": {"formation_energy_eV_per_atom": -0.343, "energy_above_hull_meV_per_atom": 31, "cohesive_energy_eV_per_atom": 4.19, "band_gap_eV": 0.0, "states_at_fermi_level_per_eV_per_atom": 0.35, "unenhanced_sommerfeld_coefficient_mJ_per_K2_per_mol_of_atoms": 0.82, "density_g_per_cm3": 9.99, "volume_Å3_per_atom": 14.37, "magnetic_order": "antiferromagnetic", "kind_of_order_is_decided_in_this_method": true, "net_moment_μB_per_formula_unit": 0.0, "dimensions_of_bonding": 3, "is_polar": false, "nearest_neighbours_Å": {"Mn–Pd": 2.66, "Pd–Cu": 2.67, "Pd–Pd": 2.72}, "neighbours": {"Mn1": "10 Pd (8 at 2.72 and 2 at 2.83 Å) and 2 Cu at 2.86 Å [cuboctahedron]", "Mn2": "9 Pd (4 at 2.66, 4 at 2.68 and 1 at 2.85 Å) and 3 Cu (1 at 2.82 and 2 at 2.83 Å) [cuboctahedron]", "Pd1": "8 Pd at 2.72 Å and 4 Mn (2 at 2.83 and 2 at 2.85 Å) [cuboctahedron]", "Pd2": "4 Cu at 2.68 Å, 4 Mn at 2.68 Å and 4 Pd (2 at 2.79 and 2 at 2.83 Å) [cuboctahedron]", "Pd3": "4 Mn (2 at 2.66 and 2 at 2.72 Å), 2 Cu at 2.67 Å and 6 Pd at 2.72 to 2.95 Å [cuboctahedron]", "Cu": "8 Pd (4 at 2.67 and 4 at 2.68 Å) and 4 Mn (1 at 2.82, 2 at 2.83 and 1 at 2.86 Å) [cuboctahedron]"}, "shortest_distances_of_other_pairs_Å": {"Cu–Cu": 3.99, "Mn–Mn": 4.0}, "lowest_mixture_of_other_formulas": [{"formula": "MnPd2", "space_group": "Pnma", "share_of_atoms": 0.5, "formation_energy_eV_per_atom": -0.454, "structure_is_from": "the Materials Project"}, {"formula": "MnPd4Cu3", "space_group": "P4/mmm", "share_of_atoms": 0.333, "formation_energy_eV_per_atom": -0.257, "structure_is_from": "Alexandria"}, {"formula": "MnPd2Cu", "space_group": "P4/mmm", "share_of_atoms": 0.167, "formation_energy_eV_per_atom": -0.364, "structure_is_from": "OQMD"}], "energy_above_that_mixture_meV_per_atom": 31}, "structure": {"cell": {"a": 5.657, "b": 7.151, "c": 17.047}, "sites": [["Mn", "4a", 0, 0, 0], ["Mn", "8i", 0, 0, 0.3329], ["Pd", "4b", 0, 0, 0.5], ["Pd", "8f", 0.25, 0.25, 0.25], ["Pd", "16j", 0.25, 0.25, 0.0865], ["Cu", "8i", 0, 0, 0.1676]], "relaxed_in": "r²SCAN", "before_relaxation": {"source": "a calculated one from the Alexandria database", "space_group": "Fmmm", "cell": {"a": 5.688, "b": 7.289, "c": 17.05}, "sites": [["Mn", "4a", 0, 0, 0], ["Mn", "8i", 0, 0, 0.3328], ["Pd", "4b", 0, 0, 0.5], ["Pd", "8f", 0.25, 0.25, 0.25], ["Pd", "16j", 0.25, 0.25, 0.0863], ["Cu", "8i", 0, 0, 0.1674]]}}, "run_times": {"relaxation_and_ground_state": ["The learned potential PET-OMat, first guess at the structure, which DFT may not use (12 atoms): 8 s on 4 vCPUs (AMD EPYC).", "r²SCAN single point, 7 runs (12 atoms, spin-polarised): from 17 s (48 k-points) to 35 s (189 k-points, light settings) on 4 vCPUs (AMD EPYC), summing to 3.1 min.", "r²SCAN single point, 11 runs (spin-polarised): from 18 s (24 atoms, 98 k-points, light settings) to 1.9 min (24 atoms, 324 k-points) on 16 vCPUs, summing to 6.4 min.", "r²SCAN relaxation, 4 runs (spin-polarised): from 18 s (12 atoms, 256 k-points, 5 steps) to 2.8 min (24 atoms, 324 k-points, 4 steps) on 16 vCPUs (AMD EPYC), summing to 5.3 min.", "r²SCAN single point with band energies, 2 runs (24 atoms, 324 k-points, bands at 193 k-points, spin-polarised): 2.3 to 3.5 min each on 16 vCPUs (AMD EPYC).", "Together these used 4.9 vCPU-hours."]}}